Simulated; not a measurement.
{"formula": "BiPO4", "space_group": "P2_1/m", "property": "point defect", "of": {"defect": "Fe on Bi's site"}, "method": {"name": "HSE06 supercell at one k-point, with the atoms held where r²SCAN left them after a search in PBEsol, and corrected for its size", "program": "VASP 6.6.1, with our DFT code for the band gap and the permittivities, and pydefect 0.10.1 for the correction", "known_error": "Twelve levels of V to Ni in five semiconductors, none an oxide or halide, lay 0.2 eV too near the valence band on average and up to 0.75."}, "notes": ["Charges from +3 to −3 were calculated, in a supercell of 48 atoms whose images lie 9.5 Å apart. There, at one mean-value k-point, away from Γ, VASP relaxed 37 defect structures with PBEsol, and then, with r²SCAN, the best at each charge that the defect held. A relaxation stops, often at its first step in the second functional, once it is predicted to gain under 4 meV more in the first or 8 meV in the second, and that gain is counted. One that runs out of steps may have up to 50 meV left. The size correction (after Kumagai and Oba) uses a static permittivity of 9 to 33 by axis.", "The remaining notes are on the crystal's structure and ground state.", "With spin–orbit coupling a gap in r²SCAN is usually too narrow, so it needn't be nearer the real one than the gap without."], "caution": "Some of these results are doubtful; see the notes after them.", "structure": {"cell": {"a": 4.729, "b": 7.105, "c": 4.883, "beta": 96.7}, "sites": [["Bi", "2e", 0.1627, 0.25, 0.1398], ["P", "2e", 0.6933, 0.25, 0.6259], ["O", "2e", 0.3675, 0.25, 0.605], ["O", "2e", 0.7639, 0.25, 0.324], ["O", "4f", 0.1741, 0.5801, 0.2094]], "relaxed_in": "r²SCAN", "starting_structure": "a calculated one from the Materials Project"}, "values": {"stable_charges": null, "transition_levels": null}, "ground_state": {"method": "r²SCAN", "program": "our DFT code", "energy_above_hull_meV_per_atom": 0, "magnetic_order": "none"}, "notes_on_the_results": {"notes": ["VASP then ran HSE06 on six of the defect's structures and on the perfect cell, with the atoms held. Those are the states that were stable in r²SCAN or might become so, with any other spin that lay lowest in PBEsol but that neither of the two could hold, and the hybrid hasn't tested any other charge. The valence-band top is the perfect cell's highest level, moved by r²SCAN's step from its k-point to the true top, and the gap of 5.3 eV is HSE06's by our DFT code. These values leave out spin–orbit coupling, which narrows the ground state's gap by 0.65 eV.", "Its levels in HSE06 aren't settled, since not every run finished soundly.", "Counting from the valence-band top, the study from r²SCAN's energies, in the same gap, has (0/−1) at 2.73 eV; (−1/−2) at 4.86 eV.", "These further numbers aren't settled. A state at a charge of +3 isn't counted, since a carrier is held only weakly or loosely, and a distortion that wasn't calculated might trap it. If it is counted, then by HSE06's own states, at +3, +1, 0, −1 and −2, (0/−1) lies 2.25 eV above the valence-band top, (−1/−2) lies 0.21 eV below the conduction-band bottom and the uncounted state at a charge of +3 misses being stable by 0.62 eV. The energy of so spread a hole depends on the cell. At its one k-point, the perfect crystal's highest filled level lies 0.27 eV below the valence-band top, and the hole gains up to 0.20 eV by exchange with itself.", "The remaining notes are on the crystal's structure and ground state.", "The crystal's relaxation moved far from the starting structure.", "Without spin–orbit coupling, a wide gap in r²SCAN of an oxide of Bi is typically within about 10% of the measured edge of absorption."]}, "run_times": {"this_property": ["Our DFT code, r²SCAN single point (12 atoms, 60 k-points): 10 s on 4 vCPUs (Intel Xeon).", "Our DFT code, HSE06 single point with band energies (12 atoms, 45 k-points, bands at 8 k-points): 61 s on 16 vCPUs (AMD EPYC).", "Our DFT code, r²SCAN single point with band energies (12 atoms, 108 k-points, bands at 4 k-points): 9 s on 4 vCPUs (AMD EPYC).", "Our DFT code, r²SCAN DFPT Γ-point phonons, permittivity and Born charges with their ground state (12 atoms, 60 k-points, further k-points of its own for the field's response): 26 s on 16 vCPUs (AMD EPYC).", "pydefect, finite-size charge corrections, 45 runs: 2 to 3 s each on 4 vCPUs (AMD EPYC), summing to 95 s.", "Its runs, timed or not, include those on the perfect crystal, and the semilocal search for the defect's structures."]}}